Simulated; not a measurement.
{"formula": "Ag2O", "space_group": "Pn-3m", "property": "point defect", "of": {"defect": "Cd on Ag's site"}, "method": {"name": "r²SCAN supercell at one k-point, searched from several starting structures in PBEsol, relaxed in VASP, given its energies by single points in our DFT code, corrected for its size, and set against HSE06's band edges", "program": "VASP 6.6.1 for the supercells' structures, with our DFT code for their energies, our DFT code for the band edges and the permittivity, and pydefect 0.10.1 for the correction", "known_error": "Twenty donors' levels were 0.15 eV from measured ones on average, but the seven deeper than 0.1 eV were 0.4 off and the worst 1.4; formation energies were 0.5 eV off for Schottky and Frenkel pairs, nearly all in halides, and a like calculation of neutral oxygen vacancies was 0.8 eV off. All those tests but the oxygen vacancies' had VASP's energies for the supercells, and not our DFT code's. The cells weren't relaxed again in our DFT code, which would usually change the energies only slightly."}, "notes": ["Charges from +1 to −1 were calculated, in a supercell of 48 atoms whose images lie 9.5 Å apart. There, at one mean-value k-point, away from Γ, VASP relaxed twelve defect structures with PBEsol, and then, with r²SCAN, the best at each charge that the defect held. A relaxation stops, often at its first step in the second functional, once it is predicted to gain under 4 meV more in the first or 8 meV in the second, and that gain is counted. One that runs out of steps may have up to 50 meV left. The size correction (after Kumagai and Oba) uses a static permittivity of 6.9, from our DFT code's perturbation theory with r²SCAN. That functional gives this crystal a direct gap of only 0.24 eV, so the permittivity is a rough one, from a coarse k-mesh that avoids the points of high symmetry.", "Only the nearest neighbours are listed, so longer bonds may be left out.", "The remaining notes are on the crystal's structure and ground state.", "r²SCAN puts Cu's and Ag's filled d levels too high, so such a compound's gap is typically 0.8 to 1.5 eV too narrow, and can close."], "caution": "Some of these results are doubtful; see the notes after them.", "structure": {"origin_choice": 2, "cell": {"a": 4.757}, "sites": [["Ag", "4b", 0, 0, 0], ["O", "2a", 0.25, 0.25, 0.25]], "relaxed_in": "r²SCAN", "starting_structure": "a measured one from the Crystallography Open Database"}, "values": {"host_band_gap_eV": 1.14, "stable_charges": [1, 0], "further_charges_may_be_stable": true, "transition_levels": [{"charges": "+1/0", "above_valence_band_eV": 0.99, "below_conduction_band_eV": 0.15, "kind": "shallow donor"}], "formation_energy_with_fermi_level_at_valence_band_top_eV": {"+1": 0.73, "0": 1.73}, "formation_energy_with_fermi_level_in_mid_gap_eV": 1.31, "growth_for_these_energies": {"chemical_potentials_from_elements_at_0_K_eV": {"Cd": -2.21, "Ag": -0.07}, "in_equilibrium_with": ["solid Ag₃O from the Materials Project", "solid CdO from the Materials Project"]}}, "ground_state": {"method": "r²SCAN", "program": "our DFT code", "energy_above_hull_meV_per_atom": 0, "magnetic_order": "none"}, "notes_on_the_results": {"notes": ["Aligned by the mean electrostatic potential, HSE06's valence-band top lies 0.60 eV below r²SCAN's, and its conduction-band bottom 0.30 eV above r²SCAN's, whose gap is 0.24 eV with the supercell's settings. Unless it is said below, a deep level stays put while those edges move, so its depth changes by that edge's shift.", "The formation energies and levels are from single points in our DFT code with r²SCAN, at the same k-point, on the structures that VASP relaxed: the perfect cell's and the defect's at charges of +1, 0 and −1. The elements' energies are our DFT code's too, as the chemical potentials are. The structures, the spins, the orbitals that decide which states count and the band masses are VASP's. So are r²SCAN's own gap and band edges above.", "The level (+1/0) is shallow: no deeper state of its electron was found by a search that began in PBEsol, and a hydrogen-like model with a calculated band mass of 0.53 free-electron masses binds it by roughly 0.15 eV.", "At a charge of +1, it has 2 O at 2.08 Å, where Ag had 2 O at 2.06 Å, and lies 0.5 Å off the site.", "By these energies the crystal can't form from O₂ at 1000 K and 1 bar (−1.10 eV for O), so the growth that needs the least of that gas is taken, whether or not it is the best.", "At a charge of −1 the extra electrons spread widely from each of the search's usual starting structures that settled in PBEsol, whose conduction band lies too low. So three distorted starting structures were relaxed again at a k-point where that band lies 1.08 eV higher. None gave a settled structure with those electrons localised in the gap. A DX centre isn't ruled out.", "With the Fermi level at the valence-band top, the formation energy is 3.42 eV at a charge of −1. By these runs that charge is never stable, and in a larger cell the defect may not keep it."]}, "run_times": {"this_property": ["Our DFT code, r²SCAN single point, 5 runs: from 7 s (6 atoms, 5×5×5 k-mesh) to 40 s (48 atoms, 1 k-point, spin-polarised) on 4 vCPUs (Intel Xeon), summing to 94 s.", "Our DFT code, HSE06 single point (6 atoms, 128 k-points): 10 s on 16 vCPUs (AMD EPYC).", "Our DFT code, r²SCAN single point with band energies (6 atoms, 256 k-points, bands at 4 k-points): 9 s on 4 vCPUs (Intel Xeon).", "Our DFT code, r²SCAN DFPT permittivity and Born charges with their ground state (6 atoms, 5×5×5 k-mesh): 2.3 min on 4 vCPUs (Intel Xeon).", "Our DFT code, r²SCAN DFPT Γ-point phonons with their ground state (6 atoms, 5×5×5 k-mesh): 10 min on 4 vCPUs (Intel Xeon).", "pydefect, finite-size charge corrections, 10 runs: 2 to 3 s each on 4 vCPUs (Intel Xeon), summing to 21 s.", "Its runs, timed or not, include those on the perfect crystal, and any on an element, but not those behind its hull of competing phases."]}}